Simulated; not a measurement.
{"step": "C• + H₂ → C–H + H", "site": "a dangling bond on C, backed by three Si", "place": "0.8 Å into the 4H-SiC from interface 2, the C face, (000-1), of 4H-SiC under SiO₂", "stack": "SiO₂ on the polar faces of 4H-SiC (model 3)", "series": ["the step X• + H₂ → X–H + H (X is the site's own atom), at the dangling bonds in a stack of SiO₂ on the polar faces of 4H-SiC (model 3)"], "model": "The clean cell has 280 atoms and is 11.1 × 11.1 Å in the plane. It repeats 15 Å of 4H-SiC and 12 Å of amorphous SiO₂, with no vacuum. In the plane the 4H-SiC has r²SCAN's lattice constant (a = 3.078 Å). The film is one small, fully bonded network of about 2.2 g/cm³, which stands in for the glass. Interface 1 has 11 Si–O bonds to the film, with one C adatom on a hollow between three Si (the H3 site). Interface 2 has six C–Si and three C–O bonds to the film. The cell is one of 48 networks that were annealed by switching bonds under a model of springs, with eight H atoms on chosen sorts of site. The learned potential PET-MAD relaxed the lowest, and r²SCAN chose among eight for a low energy, a clean gap, a small field in the channel and a usual density. The cell was aged until 47 anneals and pushes with PET-MAD proposed nothing that r²SCAN put 0.01 eV lower. r²SCAN then relaxed its atoms and its period. A real interface has many local structures, and this is only one.", "method": "Plane-wave PAW DFT in our DFT code, with waves that fade out about a cutoff of 510 eV and end at 561, the one k-point (¼, ¼, ¼) and 0.01 eV of Gaussian smearing. A model of springs sketched routes for this step, with its possible partners and the sides from which they meet. PET-MAD and another learned potential followed those, and proposed 3 routes. The meta-GGA r²SCAN took a single point at each one's top, and relaxed the ends of the lowest 1, with all atoms free in a fixed lattice. It ran a climbing-image nudged elastic band of five inner images on 1 of them. The screened hybrid HSE06 then relaxed that route's ends and band again. The values in the double range-separated hybrid HISS and the long-range corrected hybrid LC-ωPBE are single points on HSE06's structures. The values in r²SCAN+rVV10 and the GGA RPBE are single points on r²SCAN's structures. The periodic images of each stage's fitted dipole are removed by this study's own model of layered dielectrics. Every functional's start, top and end were solved with a search for lower electronic states. This is one step at one site of one model, and another mechanism can be lower. The energies have no vibrations, tunnelling or temperature.", "known_errors": "Against 10 measured activation energies of H₂'s reaction with dangling bonds and of the H's loss, with zero-point terms, HSE06 was 0.35 eV off on average (16% of their size). That missed our marks, but beat predicting no change between like cases. The others' mean misses were: HISS 0.36 eV (17%), r²SCAN 0.39 eV (18%). At the Si and Ge of a channel, its barriers counted from H₂ in the gas were on average 0.33 eV too low (21%), and its energies to free an H atom 0.48 eV too high (18%). Some of the measured barriers count from H₂ dissolved in the oxide, which could move that first error by 0.1 eV (6%) either way. Those are all in Si, SiGe, SiC or SiO₂, and no other material's, passivant's or step's energy was checked. In 162 cases drawn at random, a wider search from another seed found a top over 0.1 eV lower in r²SCAN for 11, by up to 1.05 eV (65% of its barrier). In 124 cases, VASP's r²SCAN barrier on the same structures differed by 0.01 eV on average (0.9%). A site alone was relaxed once from the clean stack's structure, with no search for lower forms. ", "conventions": "The reaction energy is the end's less the start's. Each is this route's own local minimum, with the reactants or the products side by side, and their lowest form can lie well under it. Atoms keep their numbers in the clean stack, but for added ones and the site's own H, which follow those, and z runs across the layers. Each near atom is given in one periodic image, so a bond may cross the cell's edge. An IAO charge is an atom's charge in our DFT code's intrinsic atomic orbitals.", "bonds_in_HSE06": {"broken": ["H281–H282"], "formed": ["C10–H281"]}, "barrier_eV": {"HSE06": 0.06, "HISS": 0.14, "LC-ωPBE": 0.12, "r²SCAN": 0.07, "r²SCAN+rVV10": 0.06, "RPBE": 0.03}, "reverse_barrier_eV": {"HSE06": 0.25, "HISS": 0.36, "LC-ωPBE": 0.41, "r²SCAN": 0.18, "r²SCAN+rVV10": 0.18, "RPBE": 0.06}, "reaction_energy_eV": {"HSE06": -0.19, "HISS": -0.21, "LC-ωPBE": -0.29, "r²SCAN": -0.11, "r²SCAN+rVV10": -0.12, "RPBE": -0.03}, "eV over the neutral dangling bond alone and H₂ in the gas": {"start": {"HSE06": 0.85, "HISS": 0.8, "LC-ωPBE": 0.86, "r²SCAN": 0.78, "r²SCAN+rVV10": 0.67, "RPBE": 1.15}, "top": {"HSE06": 0.9, "HISS": 0.94, "LC-ωPBE": 0.98, "r²SCAN": 0.84, "r²SCAN+rVV10": 0.73, "RPBE": 1.18}, "end": {"HSE06": 0.65, "HISS": 0.59, "LC-ωPBE": 0.57, "r²SCAN": 0.67, "r²SCAN+rVV10": 0.55, "RPBE": 1.12}}, "eV over the neutral passivated site alone and a free H atom": {"start": {"HSE06": 0.69, "HISS": 0.68, "LC-ωPBE": 0.79, "r²SCAN": 0.43, "r²SCAN+rVV10": 0.37, "RPBE": 0.71}, "top": {"HSE06": 0.74, "HISS": 0.82, "LC-ωPBE": 0.91, "r²SCAN": 0.5, "r²SCAN+rVV10": 0.43, "RPBE": 0.74}, "end": {"HSE06": 0.49, "HISS": 0.46, "LC-ωPBE": 0.5, "r²SCAN": 0.32, "r²SCAN+rVV10": 0.25, "RPBE": 0.69}}, "reaction_energy_between_the_separated_parts_eV": {"HSE06": 0.16, "HISS": 0.13, "LC-ωPBE": 0.07, "r²SCAN": 0.35, "r²SCAN+rVV10": 0.3, "RPBE": 0.44}, "agreement_of_the_functionals": {"spread_of_the_barrier": "0.11 eV, or 183% of HSE06's barrier", "all_give_the_reaction_energy_one_sign": true}, "paths": {"HSE06": {"distance_along_it_angstrom": [0.0, 0.35, 0.63, 0.9, 1.17, 1.38, 1.67], "uncorrected_energy_eV": [0.0, 0.02, 0.06, -0.07, -0.16, -0.18, -0.19], "lengths_angstrom": {"C10–H281": [1.97, 1.7, 1.41, 1.14, 1.11, 1.1, 1.1], "H281–H282": [0.75, 0.77, 0.86, 1.2, 1.49, 1.65, 1.85]}}, "r²SCAN": {"distance_along_it_angstrom": [0.0, 0.33, 0.63, 0.83, 1.08, 1.31, 1.52], "uncorrected_energy_eV": [0.0, 0.02, 0.07, -0.01, -0.08, -0.11, -0.11], "lengths_angstrom": {"C10–H281": [1.96, 1.7, 1.38, 1.17, 1.12, 1.11, 1.1], "H281–H282": [0.75, 0.77, 0.88, 1.13, 1.4, 1.57, 1.73]}}}, "hydrogen's_vibrations_in_r²SCAN": {"moving_atoms_with_all_others_held": ["H281", "H282"], "harmonic_modes_per_cm": {"start": [299, 516, 559, 692, 732, 4213], "top": ["630i", 573, 648, 984, 1023, 1871], "end": [366, 626, 711, 950, 969, 2803], "H₂ in the gas": [4437]}, "zero_point_energy_to_add_eV": {"barrier": {"H": -0.119, "D": -0.084}, "top_over_H₂_in_the_gas": {"H": 0.04, "D": 0.03}, "reverse_barrier": {"H": -0.082, "D": -0.058}, "reaction_energy": {"H": -0.036, "D": -0.026}}}, "rates": {"about": "Estimates as (kT/h) exp(−barrier/kT), with any zero-point term above, and with no entropy or tunnelling. They are for atoms that already lie as at that end, so the supply of a reactant isn't in them. A barrier under 0.15 eV has none, nor has a path with no top between its ends, or an end that is held or that lies over a dip. The isotope ratio is from the harmonic partition functions of the modes above. An error of 0.1 eV is a factor of 18 at 125 °C, and of 6 at 400 °C.", "reverse at 125 °C": {"log10_per_second": {"HSE06": 10.8, "HISS": 9.4, "LC-ωPBE": 8.8}, "spread_in_decades": 2.0, "rate_over_that_with_D_for_every_moving_H": 2.4}, "reverse at 400 °C": {"log10_per_second": {"HSE06": 11.9, "HISS": 11.1, "LC-ωPBE": 10.7}, "spread_in_decades": 1.2, "rate_over_that_with_D_for_every_moving_H": 1.9}}, "electrons_in_HSE06": {"gap of 4H-SiC, eV": 3.13, "start": {"iao_charges": {"H281": -0.02, "H282": 0.04, "C10": -0.84}, "hirshfeld_spins": {"C10": 0.55}, "localised orbitals over the valence edge of 4H-SiC": [{"eV": -0.13, "spin": "up", "filling": 1.0, "largest_shares": {"C10": 0.28, "C41": 0.05, "C38": 0.04, "C43": 0.04}}, {"eV": 2.37, "spin": "down", "filling": 0.0, "largest_shares": {"C10": 0.47}}]}, "top": {"iao_charges": {"H281": 0.07, "H282": 0.02, "C10": -0.9}, "hirshfeld_spins": {"C10": 0.37, "H282": 0.25, "H281": 0.07}, "localised orbitals over the valence edge of 4H-SiC": [{"eV": 0.22, "spin": "up", "filling": 1.0, "largest_shares": {"C10": 0.31, "H282": 0.23, "H281": 0.09}}, {"eV": 2.78, "spin": "down", "filling": 0.0, "largest_shares": {"C10": 0.31, "H282": 0.27, "H281": 0.09}}]}, "end": {"iao_charges": {"H281": 0.19, "H282": 0.0, "C10": -0.98}, "hirshfeld_spins": {"H282": 0.62}, "localised orbitals over the valence edge of 4H-SiC": [{"eV": -0.54, "spin": "up", "filling": 1.0, "largest_shares": {"H282": 0.29}}]}}, "ends_in_HSE06": {"start": [{"atom": "H281", "bonds_angstrom": {"H282": 0.746}}, {"atom": "H282", "bonds_angstrom": {"H281": 0.746}}, {"atom": "C10", "bonds_angstrom": {"Si26": 1.841, "Si23": 1.846, "Si28": 1.858}, "bond_angles_degrees": [115.1, 116.1, 116.3]}], "end": [{"atom": "H281", "bonds_angstrom": {"C10": 1.099}}, {"atom": "H282", "bonds_angstrom": {}}, {"atom": "C10", "bonds_angstrom": {"H281": 1.099, "Si26": 1.869, "Si23": 1.87, "Si28": 1.882}, "bond_angles_degrees": [106.7, 106.9, 107.9, 110.8, 112.0, 112.2]}]}, "near_atoms_in_HSE06_angstrom": {"start": {"H282": [-0.12, -0.05, -0.28], "H281": [0.16, -0.01, 0.42], "C10": [-0.23, 0.35, 2.31], "O245": [0.24, 2.21, -0.52], "O280": [-2.28, -0.13, -0.25], "O228": [1.66, -1.74, -0.58], "O263": [-0.94, -2.33, -0.4], "O266": [2.39, 0.73, -0.7], "Si207": [2.05, -0.56, -1.59], "Si210": [0.54, -2.63, 0.17], "O268": [0.88, -0.2, -2.64], "Si199": [-2.34, -1.71, 0.1], "Si201": [1.85, 2.22, -0.58], "H188": [2.8, -0.37, 1.08], "Si23": [-0.69, -1.4, 2.67], "Si28": [1.51, 0.85, 2.73], "Si202": [-0.87, 3.17, 0.19], "Si26": [-1.54, 1.59, 2.68], "C12": [-1.02, 3.28, 2.05], "C38": [-0.67, -1.39, 4.57], "C43": [1.49, 0.85, 4.62], "C41": [-1.53, 1.58, 4.58]}, "top, those over 0.1 Å from the start": {"H282": [0.0, 0.0, 0.0], "H281": [-0.06, 0.16, 0.84]}, "end, those over 0.1 Å from the start": {"H282": [-0.2, 0.01, -0.78], "H281": [-0.2, 0.34, 1.04], "C10": [-0.23, 0.35, 2.14], "O228": [1.58, -1.67, -0.54], "O268": [0.96, -0.2, -2.72]}}, "run_times": ["r²SCAN relaxation in our DFT code (280 atoms): 40 s on 16 vCPUs (AMD EPYC).", "r²SCAN single point with a search for lower states in our DFT code, 5 runs (279 to 281 atoms): 90 to 278 s each on 16 vCPUs (AMD EPYC, Intel Xeon).", "sketches of the reaction's routes from a model of springs: 6 s on 2 vCPUs (AMD EPYC).", "searches for saddles and their ends with a learned potential, and not DFT (281 atoms): 13 s on one shared H100.", "r²SCAN single point in our DFT code, 3 runs (281 atoms): 61 to 206 s each on 16 vCPUs (AMD EPYC, Intel Xeon).", "r²SCAN relaxation of a reaction's end in our DFT code, 3 runs (279 to 281 atoms): 88 to 195 s each on 16 vCPUs (AMD EPYC, Intel Xeon).", "search of the reaction's routes with the learned potential PET-MAD (281 atoms): 1,199 s on 16 vCPUs (AMD EPYC).", "r²SCAN elastic band in our DFT code (281 atoms): 1,700 s on 16 vCPUs (Intel Xeon).", "HSE06 relaxation in our DFT code (280 atoms): 263 s on 16 vCPUs (AMD EPYC).", "HSE06 single point with a search for lower states in our DFT code, 5 runs (279 to 281 atoms): 27 to 32 s each on one H200.", "HSE06 relaxation of a reaction's end in our DFT code, 3 runs (279 to 281 atoms): 16 to 24 s each on one H200.", "HSE06 elastic band in our DFT code (281 atoms): 140 s on one H200.", "HISS single point with a search for lower states in our DFT code, 5 runs (279 to 281 atoms): 43 to 70 s each on one H200.", "RPBE single point with a search for lower states in our DFT code, 5 runs (279 to 281 atoms): 58 to 213 s each on 16 vCPUs (AMD EPYC, Intel Xeon).", "r²SCAN+rVV10 single point with a search for lower states in our DFT code, 5 runs (279 to 281 atoms): 117 to 285 s each on 16 vCPUs (AMD EPYC, Intel Xeon).", "LC-ωPBE single point with a search for lower states in our DFT code, 5 runs (279 to 281 atoms): 58 to 71 s each on one H200.", "r²SCAN displacements of hydrogen in our DFT code, 3 runs (281 atoms): 469 to 632 s each on 16 vCPUs (AMD EPYC, Intel Xeon)."]}